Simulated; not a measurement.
{"formula": "Y5In2Bi2", "space_group": "Cmce", "property": "plasma frequency and Fermi velocity", "method": {"name": "r²SCAN+rVV10", "program": "The DFT code and BoltzTraP2 26.3.1", "known_error": "In our tests on 28 metals, its plasma frequencies missed the measured ones by 13% in the median and were mostly too high, most of all in the magnets Fe and FeSn, at 1.7 and 2.6 times the measured."}, "notes": ["BoltzTraP2 interpolated the bands from 552 irreducible k-points. The sums over the Fermi surface are at 300 K, without spin–orbit coupling. The plasma frequency is Drude's, unscreened. All electrons are taken to have one mean free path λ, which isn't calculated. Correlations that make electrons heavier are left out.", "These are the figures of the magnetic order that is given, and can change much with that order."], "caution": "The crystal's structure or ground state is in some doubt; see the notes after the results.", "values": {"plasma_frequency_eV": 1.26, "rms_fermi_velocity_1e5_m_per_s": 2.09, "resistivity_times_mean_free_path_1e-16_ohm_m2": 71.8, "lowest_plasma_frequency_eV": 0.89, "highest_plasma_frequency_eV": 1.49, "resistivity_times_mean_free_path_along_best_axis_1e-16_ohm_m2": 51.9, "resistivity_times_mean_free_path_along_worst_axis_1e-16_ohm_m2": 125, "spin_polarisation_of_current_percent": 83}, "structure": {"cell": {"a": 15.693, "b": 8.171, "c": 8.174}, "sites": [["Y", "4a", 0, 0, 0], ["Y", "16g", 0.1327, 0.1689, 0.333], ["In", "8f", 0, 0.1289, 0.6284], ["Bi", "8d", 0.2053, 0, 0]], "relaxed_in": "r²SCAN+rVV10", "starting_structure": "a calculated one from the Alexandria database"}, "ground_state": {"method": "r²SCAN+rVV10", "program": "dft", "energy_above_hull_meV_per_atom": 0, "magnetic_order": "ferromagnetic", "kind_of_order_is_decided_in_this_method": false}, "notes_on_the_results": {"notes": ["The plasma frequency is 1.49 eV along c, 1.33 along b and 0.89 along a, with a root mean square of 1.26.", "The resistivity times λ is 51.9 × 10⁻¹⁶ Ω m² along c, 69.1 along b and 125 along a, with a harmonic mean of 71.8.", "The mean plasma frequency is 1.21 eV for the majority spin and 0.37 eV for the minority spin, which add in squares. In these sums the two spins have 0.36 and 0.04 states per eV and atom, with root-mean-square velocities of 2.11 and 1.94 × 10⁵ m/s. With one relaxation time, the current's spin polarisation is 83%, in favour of the majority spin.", "The remaining notes are on the crystal's structure and ground state.", "The magnetic order is undecided, since a rougher run with opposed spins, which are slight within the atomic spheres, ended near or below parallel spins and wasn't followed up. DFT often gives a metal weak moments that the real one lacks, so this one's may not be real."]}, "run_times": {"this_property": ["r²SCAN+rVV10 single point with band energies, 7 runs (18 atoms, 200 k-points, spin-polarised): from 49 s (bands at 36 k-points) to 3.3 min (bands at 84 k-points) on 16 vCPUs (AMD EPYC), summing to 15 min.", "BoltzTraP2, band interpolation and Boltzmann transport, 4 runs (18 atoms, 15 bands): from 4 s (36 irreducible k-points) to 8 s (552 irreducible k-points) on 4 vCPUs (AMD EPYC), summing to 21 s.", "Together these used 4.0 vCPU-hours."]}}